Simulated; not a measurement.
{"formula": "BiFeCr2O8", "space_group": "C2/m", "property": "band gap and magnetic moments under pressure", "method": {"name": "r²SCAN+U (U = 2.5 eV on Fe and 1 eV on Cr), from cells of slightly less and more volume with the shape and atoms relaxed, at 0 K", "program": "dft", "known_error": "In our tests of r²SCAN on nine mostly stiff crystals without moments, the gap's dE/d ln V was on average 1.0 eV from the measured one and its dE/dP 7 meV per GPa, though a soft crystal's error per GPa can be many times that, and those tests say nothing of a magnet's slopes."}, "notes": ["The slopes leave out spin–orbit coupling, which can change them.", "The remaining notes are on the crystal's structure and ground state.", "In our tests on oxides, the gap in r²SCAN with a U missed measured ones by 0.5 eV on average, and was about as often too wide as too narrow.", "r²SCAN+U can choose the wrong magnetic order, or give one to a crystal that really has none."], "caution": "Some of these results are doubtful; see the notes after them.", "values": {"gap_slope_with_pressure_meV_per_GPa": 4.2, "gap_slope_with_log_volume_eV": -0.78, "least_direct_gap_slope_with_log_volume_eV": -0.51, "log_moment_slope_with_log_volume": 0.86, "hydrostatic_bulk_modulus_GPa": 185}, "structure": {"cell": {"a": 6.575, "b": 6.484, "c": 6.102, "beta": 91.35}, "sites": [["Bi", "2a", 0, 0, 0], ["Fe", "2c", 0, 0, 0.5], ["Cr", "4i", 0.4956, 0, 0.7382], ["O", "4i", 0.3171, 0, 0.5068], ["O", "4i", 0.32, 0, 0.0035], ["O", "8j", 0.002, 0.2061, 0.7378]], "relaxed_in": "r²SCAN+U (U = 2.5 eV on Fe and 1 eV on Cr)", "starting_structure": "a calculated one from the Alexandria database"}, "ground_state": {"method": "r²SCAN+U", "program": "dft", "energy_above_hull_meV_per_atom": 118, "band_gap_eV": 0.24, "band_gap_with_spin_orbit_eV": 0.24, "magnetic_order": "ferrimagnetic"}, "notes_on_the_results": {"notes": ["With 1% less and more volume (steps of 0.01 in ln V), and the shape and atoms relaxed, in the same magnetic order, the pressure changes by +1.90 and −1.79 GPa, which is a bulk modulus of 185 GPa. Each 1% of volume changes a by 0.47%, b by 0.37% and c by 0.16%, and the angles too.", "The r²SCAN+U gap changes by +9 meV when squeezed and by −6 meV when stretched, so dE/d ln V is −0.78 eV and dE/dP is 4.2 meV per GPa.", "The least direct gap changes by +7 meV when squeezed and by −3 meV when stretched, so its dE/d ln V is −0.51 eV and its dE/dP is 2.8 meV per GPa. The two sides differ, so that slope is rough.", "The integral of the spin density's size, which is 0.81 μB per atom, changes by −0.85% when squeezed and by +0.88% when stretched, so d ln m/d ln V is 0.86. The net moment doesn't change.", "A slope of under 1 eV in the volume is within the method's error, so even its sign is unsure."]}, "run_times": {"this_property": ["r²SCAN+U relaxation in a fixed cell, 7 runs (12 atoms, 300 k-points, spin-polarised): from 13 s (2 steps) to 51 s (5 steps) on 16 vCPUs, summing to 3.9 min.", "r²SCAN+U single point with band energies, 3 runs (12 atoms, 300 k-points, bands at 248 k-points, spin-polarised): 19 to 24 s each on 16 vCPUs (Intel Xeon), summing to 62 s.", "Together these used 79 vCPU-minutes."]}}